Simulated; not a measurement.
{"subject": "A step of wet etching: the Zn–O bond of Zn(OH)(H₂O)₂–OZn(OH)(H₂O)₂, attacked in water by HCl, with 3 further water molecules", "context": "The cluster is a free molecule that stands for one site of an oxide of In, Ga, Zn or Sn, such as IGZO or ITO, with no lattice to hold it. A metal starts with at most four neighbours here, fewer than it has in many solids, and so may react far more easily than its film. Its levels include its uptake of water, which is taken to be fast, so they aren't like for like with a nonmetal's. It can take up only the case's own few waters, which it shares with any second metal, so it may still have too few. The etchant is met in hydrochloric acid and the SC-2 clean. Clusters and etchants are crossed systematically, so this needn't be a workable etch, and one step's rate isn't a film's etch rate.", "cluster_smiles": "[OH][Zn](<-[OH2])(<-[OH2])[O:2][Zn:1]([OH])(<-[OH2])<-[OH2]", "etchant_smiles": "[ClH:3]", "numbered_atoms": "1 is the centre, 2 leaves it, and 3 or an atom like it attacks. Protons on N, O, S and halogens are free to move, so the names are of the starting forms.", "total_charge": 0, "method": {"search": "A learned potential (OrbMol-v2), with a correction for the solvent that we fitted to DFT, searched at random for the complexes, intermediates and saddles, with protons passing directly or by way of the other molecules. It kept only paths on which the named etchant breaks the named bond, though a water may bind the centre too, and which leave the cluster's other bonds whole. So an attack by another of the molecules, on another bond or on a capping group may be faster. It also left out structures with a further bridge to a metal, which can be much lower. Most of that search ran on a quicker network that we taught to copy the potential, which then refined the lowest. A second search tried more of the waters on each metal, and other ways of sharing them and their protons, at the minima and saddles of the likelier paths, and a third did so again at those that then seemed to decide the barrier. DFT converged those that seemed clearly lower, and ωB97M-V chose among them. B3LYP-D4 binds each of a metal's ligands about 10 kJ/mol more weakly than ωB97M-V. That, and its liking for H₃O⁺, were then allowed for in choosing those forms, the paths and the side wells. All structures are closed shells, so no path by way of radicals, or of the solid's own electrons and holes, was searched.", "structures_and_vibrations": "B3LYP-D4 in PySCF, in a C-PCM continuum of water with SMD's radii (but at least 2 Å for metals), then converged the lowest candidates, followed each saddle downhill to both its ends by relaxations in short steps, and gave the vibrations, by differences of its forces. Its basis is def2-SVP on H to F, and def2-TZVP on heavier atoms without the main groups' f functions, with diffuse functions on N, chalcogens and halogens. Every structure, vibration and energy here is from DFT or beyond. ", "energies": "Final energies are single points by PySCF, in the def2-TZVPD basis with density fitting, in SMD's continuum of water at 25 °C, with SMD18's radii for Br and I and at least 2 Å for each metal. Elements past Kr have def2's scalar-relativistic core potentials, and there is no other relativity, no spin–orbit coupling and no counterpoise correction. The second continuum is C-PCM, with 1.2 times the van der Waals radii (1.32 Å for H, and at least 2.4 Å for metals) and no surface tensions. The values in a vacuum are on the same structures. There most ions with two or more negative charges don't bind their last electrons, which only the basis holds in. CCSD(T) is a composite estimate of its basis limit in a vacuum, with ωB97M-V's solvation energy added: Hartree–Fock in quadruple zeta, MP2's correlation extrapolated from triple and quadruple zeta (both by PySCF), and Psi4's DLPNO-CCSD(T) less its local MP2 in triple zeta, with its normal cut-offs, but for a tight one on pairs and looser ones on triples. The bases are jun-cc-pV(n+d)Z for H, B to F and Al to Cl, cc-pwCVnZ for the d block, and aug-cc-pwCVnZ less its highest diffuse shell for the heavier p block, with core potentials from Cu on. The d block's outer cores and the heavier p block's d shells are correlated, and other cores are frozen. On 14 small reactions of ours, the local approximation was 0.014 eV (0.6% of their mean size) from canonical CCSD(T) on average, and at most 0.04 eV (3%), and bound every complex a little too weakly.", "charges_and_bond_orders": "Charges, Wiberg's bond orders (both in intrinsic atomic orbitals) and frontier levels are ωB97M-V's in SMD. Atoms are numbered by their lines in that point's own structure, and angles are in degrees.", "free_energies": "A free energy adds to each method's energy the zero-point and thermal terms of a rigid rotor and harmonic oscillator, with Grimme's free-rotor entropy for soft modes, at 1 mol/L. Each state is the lowest arrangement that was found for it, with no symmetry number or entropy of conformers, so values are for one bond. Changes of conformer and of hydrogen bonds, the moves of protons away from an intermediate's centre or within the reactants' and products' complexes, and a metal's uptake of water are all taken to be fast.", "barriers_and_rates": "The barrier is the largest rise in free energy along the path, from the separate reactants, their complex, or any intermediate that is reached before that rise's top. B3LYP-D4, with estimated thermal terms, judges which minima off the path are so reached. But where such a minimum seemed deep enough to raise the barrier, and its way in lay within about 30 kJ/mol of that top, ωB97M-V at 25 °C settles it for all methods. Every method's barrier is along the path that is lowest by ωB97M-V, which needn't be its own lowest. Rates are Eyring's, with no tunnelling or recrossing. The continuum is that of pure water at 25 °C at every temperature, which is a rough stand-in for a hot or concentrated bath, and its own entropy is counted in the energy. Bringing molecules together costs a gas's entropy here, so a barrier from the separate reactants probably grows too fast with temperature, by roughly 15 kJ/mol in 100 K, and these rates give no reliable activation energy."}, "known_errors": "These calculations missed their check against measurements, in every method. On 31 measured rates of molecules in water, ωB97M-V's barriers are 13 kJ/mol (17%) off on average, which is over a hundredfold in rate. It orders 49 of 53 clearly different pairs of molecules' rates rightly, but its differences are about as far off as the measured ones are large. Against 19 etch rates of Si, Ge and their compounds, each taken as one site's barrier, it's 27 kJ/mol (30%) off, and orders only 16 of 21 clear pairs rightly, so it doesn't predict selectivities. Its 22 activation energies are 30 kJ/mol (51%) too low on average. No molecule tested an oxidation, fluoride's attack on Si, or any bond of Si or Ge but Si–O, and nothing tested HfO₂, ZrO₂, a low-k film or any III–V compound but AlN. For metals, ωB97M-V's barriers are 15 kJ/mol (29%) too low on average for eight exchanges on dissolved Al and Ga. Against nine etch rates of metals' oxides they are 44 (54%) too low, and order only 8 of 14 clear pairs rightly. In our own tests, three new searches in place of the one, with an earlier and less thorough way of following them up, moved 102 barriers by 4 kJ/mol (6%) on average, 13 of them by over 10, and by at most 26. Converging and vibrating the structures again in a triple-zeta basis on every atom moved 21 smaller cases' barriers by 1.2 kJ/mol (1.4%) on average, and by at most 4. The forces leave out the grid's response. Adding it, on a finer grid, moved 34 structures' free energies by 0.3 kJ/mol on average (0.4% of a typical barrier), and by at most 3.", "separate_reactants": {"about": "The zero of every level is the cluster alone at 1 mol/L, and the etchant together with its waters at 1 mol/L, each in the continuum. That leaves out the coming together of Cl⁻ and H₃O⁺ from a dilute bath, whose free energy is +22 kJ/mol by ωB97M-V at 1 mol/L, from three waters round each. The cluster's form has OH(Zn) and OH(Zn)(Zn) in place of the named form's O(Zn)(Zn) and OH₂(Zn), since none was found that is clearly lower by ωB97M-V. Its metal has taken up no more water there, so the other levels include any that it then binds.", "cluster": {"centre": "Zn6", "centre's_charge": 1.54, "centre's_neighbours": [{"atoms": "Zn6–O5", "group": "OH(Zn), which leaves", "length_ang": 2.0, "bond_order": 0.16, "charge": -1.17, "hydrogen_bonds_accepted": 0}, {"atoms": "Zn6–O7", "group": "OH", "length_ang": 1.952, "bond_order": 0.21, "charge": -1.08, "hydrogen_bonds_accepted": 1, "angle_from_the_leaving_atom": 105}, {"atoms": "Zn6–O8", "group": "OH₂", "length_ang": 2.078, "bond_order": 0.12, "charge": -0.81, "hydrogen_bonds_accepted": 0, "angle_from_the_leaving_atom": 111}, {"atoms": "Zn6–O9", "group": "OH", "length_ang": 1.949, "bond_order": 0.21, "charge": -1.08, "hydrogen_bonds_accepted": 1, "angle_from_the_leaving_atom": 101}], "highest_filled_eV": -10.229, "lowest_empty_eV": 0.43, "imaginary_modes_counted_as_real_per_cm": ["68i"]}, "etchant_with_its_waters": {"molecules": "Cl⁻ + H₃O⁺ + 2 H₂O", "highest_filled_eV": -9.665}}, "mechanism": "binding first: the metal takes a new group, beside its waters or in place of one, and the bond breaks afterwards", "lowest_path_found": [{"point": "the reactants' complex", "molecules": "Zn₂H₁₅O₉⁺ + Cl⁻ + H₂O", "free_energy_at_25_C_kJ_per_mol": {"ωB97M-V": -70.1, "PBE0-D3(BJ)": -54.4, "r²SCAN-D4": -60.7, "LC-ωPBE-D3(BJ)": -56.2, "ωB97M-V in C-PCM": -82.9}, "energy_without_thermal_terms_by_ωB97M-V_kJ_per_mol": -133.7, "centre": "Zn6", "centre's_charge": 1.54, "centre's_neighbours": [{"atoms": "Zn6–O5", "group": "OH(Zn), which leaves", "length_ang": 1.971, "bond_order": 0.17, "charge": -1.16, "hydrogen_bonds_accepted": 0}, {"atoms": "Zn6–O7", "group": "OH", "length_ang": 1.92, "bond_order": 0.25, "charge": -1.21, "hydrogen_bonds_accepted": 0, "angle_from_the_leaving_atom": 116}, {"atoms": "Zn6–O8", "group": "OH", "length_ang": 1.98, "bond_order": 0.18, "charge": -1.02, "hydrogen_bonds_accepted": 2, "angle_from_the_leaving_atom": 103}, {"atoms": "Zn6–O9", "group": "OH₂", "length_ang": 2.131, "bond_order": 0.11, "charge": -0.83, "hydrogen_bonds_accepted": 0, "angle_from_the_leaving_atom": 103}]}, {"point": "saddle 1", "what": "Between the two ends of its descents, Zn6–Cl10 forms and Zn6–O8 breaks.", "unstable_mode_per_cm": "82i", "that_mode_mostly_changes": ["Zn6–Cl10"], "free_energy_at_25_C_kJ_per_mol": {"ωB97M-V": -54.1, "PBE0-D3(BJ)": -54.3, "r²SCAN-D4": -51.2, "LC-ωPBE-D3(BJ)": -49.6, "ωB97M-V in C-PCM": -68.2}, "energy_without_thermal_terms_by_ωB97M-V_kJ_per_mol": -120.1, "centre": "Zn6", "centre's_charge": 1.54, "centre's_neighbours": [{"atoms": "Zn6–O5", "group": "OH(Zn), which leaves", "length_ang": 1.998, "bond_order": 0.17, "charge": -1.1, "hydrogen_bonds_accepted": 1}, {"atoms": "Zn6–O7", "group": "OH", "length_ang": 1.942, "bond_order": 0.23, "charge": -1.06, "hydrogen_bonds_accepted": 1, "angle_from_the_leaving_atom": 110}, {"atoms": "Zn6–O8", "group": "OH₂", "length_ang": 2.073, "bond_order": 0.13, "charge": -0.81, "hydrogen_bonds_accepted": 0, "angle_from_the_leaving_atom": 109}, {"atoms": "Zn6–O9", "group": "OH₂", "length_ang": 2.094, "bond_order": 0.11, "charge": -0.85, "hydrogen_bonds_accepted": 0, "angle_from_the_leaving_atom": 102}, {"atoms": "Zn6–Cl10", "group": "Cl", "length_ang": 2.917, "bond_order": 0.07, "charge": -0.81, "hydrogen_bonds_accepted": 2, "angle_from_the_leaving_atom": 101}]}, {"point": "intermediate 1", "what": "an intermediate with the bond whole, and a new group other than water on the metal", "molecules": "Zn₂H₁₃O₈Cl + 2 H₂O", "free_energy_at_25_C_kJ_per_mol": {"ωB97M-V": -94.9, "PBE0-D3(BJ)": -83.8, "r²SCAN-D4": -92.4, "LC-ωPBE-D3(BJ)": -85.6, "ωB97M-V in C-PCM": -114.5}, "energy_without_thermal_terms_by_ωB97M-V_kJ_per_mol": -161.6, "centre": "Zn6", "centre's_charge": 1.49, "centre's_neighbours": [{"atoms": "Zn6–O5", "group": "OH(Zn), which leaves", "length_ang": 2.017, "bond_order": 0.14, "charge": -1.08, "hydrogen_bonds_accepted": 1}, {"atoms": "Zn6–O7", "group": "OH", "length_ang": 1.972, "bond_order": 0.19, "charge": -1.09, "hydrogen_bonds_accepted": 1, "angle_from_the_leaving_atom": 102}, {"atoms": "Zn6–O9", "group": "OH", "length_ang": 1.987, "bond_order": 0.17, "charge": -1.03, "hydrogen_bonds_accepted": 2, "angle_from_the_leaving_atom": 97}, {"atoms": "Zn6–Cl10", "group": "Cl", "length_ang": 2.292, "bond_order": 0.26, "charge": -0.82, "hydrogen_bonds_accepted": 0, "angle_from_the_leaving_atom": 113}]}, {"point": "saddle 2", "what": "Between the two ends of its descents, Zn6–O5 breaks.", "unstable_mode_per_cm": "91i", "that_mode_mostly_changes": ["O5–Zn6"], "free_energy_at_25_C_kJ_per_mol": {"ωB97M-V": -52.6, "PBE0-D3(BJ)": -43.5, "r²SCAN-D4": -50.5, "LC-ωPBE-D3(BJ)": -42.7, "ωB97M-V in C-PCM": -72.1}, "energy_without_thermal_terms_by_ωB97M-V_kJ_per_mol": -126.0, "centre": "Zn6", "centre's_charge": 1.52, "centre's_neighbours": [{"atoms": "Zn6–O5", "group": "OH(Zn), which leaves", "length_ang": 2.554, "bond_order": 0.05, "charge": -1.05, "hydrogen_bonds_accepted": 2}, {"atoms": "Zn6–O7", "group": "OH₂", "length_ang": 2.126, "bond_order": 0.12, "charge": -0.85, "hydrogen_bonds_accepted": 0, "angle_from_the_leaving_atom": 93}, {"atoms": "Zn6–O9", "group": "OH₂", "length_ang": 2.116, "bond_order": 0.12, "charge": -0.86, "hydrogen_bonds_accepted": 0, "angle_from_the_leaving_atom": 81}, {"atoms": "Zn6–Cl10", "group": "Cl", "length_ang": 2.332, "bond_order": 0.23, "charge": -0.84, "hydrogen_bonds_accepted": 0, "angle_from_the_leaving_atom": 166}, {"atoms": "Zn6–O11", "group": "OH₂", "length_ang": 2.196, "bond_order": 0.09, "charge": -0.83, "hydrogen_bonds_accepted": 0, "angle_from_the_leaving_atom": 66}, {"atoms": "Zn6–O12", "group": "OH₂", "length_ang": 2.121, "bond_order": 0.12, "charge": -0.83, "hydrogen_bonds_accepted": 0, "angle_from_the_leaving_atom": 82}]}, {"point": "the products' complex", "molecules": "ZnH₆O₄ + ZnH₅O₃Cl + 3 H₂O", "free_energy_at_25_C_kJ_per_mol": {"ωB97M-V": -78.0, "PBE0-D3(BJ)": -84.1, "r²SCAN-D4": -80.5, "LC-ωPBE-D3(BJ)": -78.4, "ωB97M-V in C-PCM": -96.0}, "energy_without_thermal_terms_by_ωB97M-V_kJ_per_mol": -150.0, "centre": "Zn6", "centre's_charge": 1.51, "centre's_neighbours": [{"atoms": "Zn6–O5", "group": "OH(Zn), which leaves", "length_ang": 3.811, "bond_order": 0, "charge": -1.07, "hydrogen_bonds_accepted": 1}, {"atoms": "Zn6–O7", "group": "OH", "length_ang": 1.938, "bond_order": 0.2, "charge": -1.04, "hydrogen_bonds_accepted": 2}, {"atoms": "Zn6–O8", "group": "OH₂", "length_ang": 2.045, "bond_order": 0.14, "charge": -0.88, "hydrogen_bonds_accepted": 0}, {"atoms": "Zn6–O9", "group": "OH₂", "length_ang": 2.047, "bond_order": 0.13, "charge": -0.87, "hydrogen_bonds_accepted": 0}, {"atoms": "Zn6–Cl10", "group": "Cl", "length_ang": 2.261, "bond_order": 0.27, "charge": -0.81, "hydrogen_bonds_accepted": 0}]}], "barrier": {"at_25_C_kJ_per_mol": {"ωB97M-V": 42.2, "PBE0-D3(BJ)": 40.3, "r²SCAN-D4": 41.9, "LC-ωPBE-D3(BJ)": 42.9, "ωB97M-V in C-PCM": 42.4}, "range_over_the_methods_kJ_per_mol": 2.6, "that_range_as_percent_of_ωB97M-V's_barrier": 6, "by_ωB97M-V_it_runs": "from intermediate 1 to saddle 2", "its_parts_by_ωB97M-V_kJ_per_mol": {"energy_in_a_vacuum": 17.1, "the_continuum": 18.5, "zero_point_energy": 2.8, "thermal_enthalpy": -3.8, "minus_T_times_entropy": 7.7}, "the_same_rise_by_the_structures'_B3LYP-D4_kJ_per_mol": 42.5}, "rates": [{"celsius": 25, "barrier_by_ωB97M-V_kJ_per_mol": 42.2, "log10_of_the_rate_per_second_with_1_mol_per_L_of_etchant_with_its_parts_together": {"ωB97M-V": 5.4, "PBE0-D3(BJ)": 5.7, "r²SCAN-D4": 5.5, "LC-ωPBE-D3(BJ)": 5.3, "ωB97M-V in C-PCM": 5.4}}, {"celsius": 80, "barrier_by_ωB97M-V_kJ_per_mol": 43.5, "log10_of_the_rate_per_second_with_1_mol_per_L_of_etchant_with_its_parts_together": {"ωB97M-V": 6.4, "PBE0-D3(BJ)": 6.7, "r²SCAN-D4": 6.5, "LC-ωPBE-D3(BJ)": 6.3, "ωB97M-V in C-PCM": 6.4}}], "net_reaction": {"about": "That bond's reaction with the neutral reagent, between separate molecules in the continuum with no explicit water, each at 1 mol/L but for water, which is pure. The form of [OH][Zn](<-[OH2])(<-[OH2])[O][Zn]([OH])(<-[OH2])<-[OH2] that is used has OH(Zn) and OH(Zn)(Zn) in place of the named form's O(Zn)(Zn) and OH₂(Zn), since none was found that is clearly lower by ωB97M-V. Against eight measured equilibria, ωB97M-V's net reactions are 28 kJ/mol (109%) too favourable for the four in which HF replaces a borate's OH, and 6 (47%) off on average for the rest.", "smiles": "Cl + [OH][Zn](<-[OH2])(<-[OH2])[O][Zn]([OH])(<-[OH2])<-[OH2] >> [OH][Zn](<-[OH2])(<-[OH2])[Cl] + [OH][Zn]([OH])(<-[OH2])<-[OH2]", "free_energy_at_25_C_kJ_per_mol": {"ωB97M-V": -55.4, "PBE0-D3(BJ)": -49.2, "r²SCAN-D4": -42.7, "LC-ωPBE-D3(BJ)": -49.0, "CCSD(T)": -59.8, "ωB97M-V in C-PCM": -33.4}, "energy_without_thermal_terms_by_ωB97M-V_kJ_per_mol": -31.7}, "other_saddles_or_held_points": {"about": "These are the structures' own B3LYP-D4 energies, with no thermal terms, above the reactants' complex. None is on the paths above.", "list": [{"between": ["intermediate 1", "an intermediate with the bond whole, and a new group other than water on the metal"], "is_a_saddle": true, "energy_kJ_per_mol": -21.3, "changing_bonds_ang": ["O–H 1.24", "O–H 1.18"]}, {"between": ["the products' complex", "an intermediate with the bond whole, and a new group other than water on the metal"], "is_a_saddle": false, "energy_kJ_per_mol": 5.3, "changing_bonds_ang": ["O–Zn 3.48"]}]}, "starts_in_the_search": 10785, "series": ["Zn(OH)(H₂O)₂ bound to a metal through O, in which what changes is the group that leaves", "Zn(OH)(H₂O)₂–OZn(OH)(H₂O)₂ with each etchant"], "structures_ang": {"the separate cluster": ["O -0.605 -3.624 -0.699", "Zn -0.295 -1.828 -0.171", "O -1.988 -0.972 0.653", "O 0.930 -1.546 1.468", "O 0.403 -0.329 -1.268", "Zn 0.330 1.320 -0.140", "O -1.556 1.515 0.321", "O 0.944 2.981 -1.228", "O 1.636 0.887 1.240", "H 0.027 -3.891 -1.382", "H -2.810 -1.234 0.212", "H -1.909 0.059 0.555", "H 1.707 -2.126 1.479", "H 1.834 2.918 -1.614", "H -1.686 2.044 1.121", "H -0.098 -0.233 -2.091", "H 0.359 3.230 -1.963", "H 1.492 1.397 2.049", "H 1.285 -0.569 1.457"], "the reactants' complex": ["O 1.040 3.003 -0.826", "Zn 0.739 1.128 0.242", "O 0.285 0.323 -1.699", "O 2.829 0.647 -0.189", "O 0.615 -0.487 1.432", "Zn -0.843 -1.805 1.290", "O -0.923 -3.129 2.678", "O -2.392 -0.693 0.761", "O -0.445 -2.783 -0.561", "Cl 2.376 -2.031 -1.730", "O -2.115 -0.957 -1.803", "O 1.400 2.386 1.924", "O -1.284 1.624 0.611", "H 0.598 3.001 -1.690", "H 0.901 -0.426 -1.867", "H -0.620 -0.066 -1.794", "H 3.245 1.282 -0.792", "H 2.845 -0.218 -0.669", "H 1.479 -0.907 1.536", "H -3.194 -0.839 1.282", "H 0.698 3.786 -0.366", "H 0.473 -2.605 -0.882", "H -1.029 -2.345 -1.219", "H -1.652 -3.744 2.514", "H -2.879 -0.857 -2.390", "H -2.433 -0.826 -0.855", "H 2.250 2.828 1.771", "H 1.541 1.839 2.714", "H -1.688 2.114 -0.121", "H -1.816 0.757 0.697"], "saddle 1": ["O -0.404 3.102 -0.220", "Zn 0.497 1.447 -0.595", "O -0.267 0.329 -2.111", "O 2.402 1.708 -1.281", "O 0.417 0.141 0.895", "Zn -1.143 -1.107 0.846", "O -1.712 -1.392 -0.988", "O -1.215 -2.152 2.635", "O -2.713 0.121 1.485", "Cl 0.189 -3.674 0.458", "O 3.484 -0.657 -1.637", "O -2.889 2.334 0.063", "O 2.515 -1.570 0.692", "H -0.277 3.749 -0.928", "H -0.904 -0.410 -1.716", "H -0.788 0.842 -2.748", "H 2.969 2.234 -0.694", "H 2.884 0.836 -1.435", "H 0.462 0.593 1.751", "H -0.815 -3.006 2.356", "H -2.112 -2.358 2.951", "H -2.644 0.400 2.412", "H -2.791 0.969 0.946", "H -1.386 -2.271 -1.236", "H 3.187 -1.085 -0.785", "H 4.453 -0.682 -1.618", "H -1.947 2.673 -0.094", "H -3.242 2.133 -0.817", "H 1.966 -2.379 0.598", "H 1.821 -0.870 0.813"], "intermediate 1": ["O -2.693 0.740 0.427", "Zn -0.864 0.126 -0.577", "O 0.725 -0.297 -1.961", "O -0.246 2.160 -0.617", "O 0.146 -0.178 1.191", "Zn 2.120 0.213 1.056", "O 2.139 2.026 0.279", "O -1.386 -1.955 -0.597", "O 2.544 -1.134 -0.341", "Cl 3.232 -0.043 3.043", "O -1.407 1.271 2.760", "O -2.111 0.357 -2.362", "O 0.937 -3.216 -0.155", "H -2.411 1.002 1.342", "H 1.528 -0.627 -1.428", "H -0.709 0.756 2.255", "H 0.715 2.189 -0.233", "H -0.785 2.707 -0.026", "H 2.345 2.695 0.946", "H -0.551 -2.482 -0.437", "H -1.719 -2.245 -1.460", "H 0.994 -3.584 0.740", "H 3.475 -1.218 -0.590", "H 0.025 -1.094 1.481", "H -1.072 2.179 2.811", "H -3.323 0.013 0.544", "H -1.592 0.472 -3.174", "H -2.694 1.132 -2.322", "H 1.617 -2.474 -0.185", "H 1.022 0.509 -2.410"], "saddle 2": ["O -1.876 -2.461 -1.324", "Zn -0.153 -1.491 -0.660", "O 0.752 -2.548 0.702", "O 0.984 -0.750 -2.064", "O -0.916 0.141 0.185", "Zn 1.143 1.260 1.201", "O 2.437 0.499 -0.306", "O -3.325 -1.047 0.437", "O 1.203 -0.569 2.264", "Cl 2.662 2.415 2.541", "O -0.743 1.736 2.219", "O 0.646 2.755 -0.220", "O 0.121 1.681 -2.610", "H -2.596 -2.090 -0.742", "H 1.045 -1.407 1.686", "H 0.153 -3.188 1.112", "H -0.144 3.256 0.036", "H 3.074 -0.123 0.076", "H 1.967 -0.012 -1.046", "H 1.389 -1.379 -2.677", "H -1.141 1.074 1.588", "H -1.878 -3.421 -1.184", "H 2.069 -0.686 2.683", "H 0.464 0.742 -2.524", "H -4.028 -0.479 0.087", "H -0.780 1.328 3.098", "H 0.452 2.392 -1.133", "H -2.499 -0.485 0.432", "H -1.101 0.777 -0.521", "H 0.623 2.080 -3.336"], "the products' complex": ["O -2.886 -1.188 -0.309", "Zn -1.143 -0.574 0.572", "O 0.310 -1.618 -0.204", "O -0.881 1.356 -0.050", "O -1.272 -0.403 2.498", "Zn 2.288 0.800 1.861", "O 1.653 1.730 0.284", "O 0.779 0.874 3.239", "O 2.305 -1.173 1.313", "Cl 4.244 1.349 2.855", "O -2.650 -0.828 -2.907", "O 1.593 0.077 -1.880", "O -0.721 1.076 -2.798", "H -2.848 -1.075 -1.309", "H 0.092 -2.548 -0.359", "H -2.303 -1.619 -3.349", "H -0.977 1.402 -1.029", "H 0.100 1.591 0.110", "H 1.974 2.641 0.235", "H 1.038 0.572 4.123", "H -0.070 0.324 2.970", "H 2.289 -1.775 2.073", "H 1.500 -1.429 0.717", "H -1.283 -1.272 2.925", "H -1.925 -0.155 -2.966", "H -3.678 -0.715 -0.008", "H 1.742 0.745 -1.162", "H -0.610 1.768 -3.468", "H 1.146 -0.658 -1.384", "H 0.193 0.725 -2.595"]}, "run_times": ["search by a learned potential (OrbMol-v2) plus a model of solvation (30 atoms): 846 s on 32 vCPUs (AMD EPYC).", "convergence of saddles, with the descents to their ends, by B3LYP-D4 in C-PCM water, in PySCF, 6 runs (30 atoms): 704 to 1,127 s each on 16 vCPUs (AMD EPYC, Intel Xeon).", "relaxation of the lowest candidates by B3LYP-D4 in C-PCM water, in PySCF, 8 runs (30 atoms): 379 to 623 s each on 16 vCPUs (AMD EPYC, Intel Xeon).", "search by a learned potential (OrbMol-v2) plus a model of solvation, 10 runs (11 to 30 atoms): 84 to 1,955 s each on 16 vCPUs (AMD EPYC, Intel Xeon).", "vibrations by B3LYP-D4 in C-PCM water, in PySCF, 11 runs (30 atoms): 818 to 2,611 s each on 32 vCPUs (AMD EPYC, Intel Xeon).", "def2-TZVPD single points in PySCF, in four functionals in SMD water, and in ωB97M-V also in C-PCM and a vacuum, 13 runs (30 atoms): 777 to 1,541 s each on 8 vCPUs (AMD EPYC, Intel Xeon).", "relaxation of the lowest candidates by B3LYP-D4 in C-PCM water, in PySCF (19 atoms): 254 s on 8 vCPUs (AMD EPYC).", "vibrations by B3LYP-D4 in C-PCM water, in PySCF (19 atoms): 961 s on 16 vCPUs (AMD EPYC).", "relaxation of the lowest candidates by B3LYP-D4 in C-PCM water, in PySCF, 4 runs (2 to 11 atoms): 16 to 324 s each on 4 vCPUs (AMD EPYC).", "vibrations by B3LYP-D4 in C-PCM water, in PySCF, 4 runs (2 to 11 atoms): 7 to 200 s each on 4 vCPUs (AMD EPYC).", "search by a learned potential (OrbMol-v2) plus a model of solvation, 2 runs (2 to 10 atoms): 9 to 241 s each on 4 vCPUs (AMD EPYC).", "def2-TZVPD single points in PySCF, in four functionals in SMD water, and in ωB97M-V also in C-PCM and a vacuum, 5 runs (2 to 19 atoms): 9 to 429 s each on 4 vCPUs (AMD EPYC)."]}